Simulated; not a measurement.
{"formula": "CaPb2S3", "space_group": "Immm", "property": "relaxed structure and formation energy", "method": {"name": "r²SCAN+rVV10", "program": "dft"}, "notes": ["A learned potential took the relaxation's first steps, and DFT finished it. No distortion of lower symmetry was looked for, except any that an order of spins or orbitals brings, so the crystal may be unstable against one.", "The values with spin–orbit coupling rest on a further run, with no atom moved. All the others leave it out. In our tests on four compounds of Pb, formation energies lay 0.12 eV per atom below measured enthalpies on average without the coupling, and 0.03 below with it.", "The hull is built from a list of measured and predicted phases of these elements, in the same method. Most of those were relaxed by a learned potential and then loosely by DFT, which in a few left the potential's cell as it was.", "Without spin–orbit coupling, which lowers free atoms of Tl, Pb, Bi and Po, the cohesive energy is too high.", "A label such as S1 counts that element's sites, in the structure's order.", "The formation energy is relative to fcc Ca, fcc Pb and orthorhombic S₈.", "Our list of phases has no other structure of this formula, so none was compared.", "Without spin–orbit coupling, the gap in r²SCAN+rVV10 of a compound of Pb, Bi or Po can be far wider than the real one, as it is in PbTe and Bi₂Te₃.", "With spin–orbit coupling a gap in r²SCAN+rVV10 is usually too narrow, so it needn't be nearer the real one than the gap without."], "values": {"formation_energy_eV_per_atom": -1.261, "energy_above_hull_meV_per_atom": 15, "cohesive_energy_eV_per_atom": 4.2, "band_gap_eV": 1.47, "gap_is_direct": false, "least_direct_gap_eV": 1.73, "density_g_per_cm3": 6.04, "volume_Å3_per_atom": 25.22, "magnetic_order": "none", "formation_energy_with_spin_orbit_eV_per_atom": -1.178, "band_gap_with_spin_orbit_eV": 1.01, "least_direct_gap_with_spin_orbit_eV": 1.01, "dimensions_of_bonding": 3, "is_polar": false, "nearest_neighbours_Å": {"Ca–S": 2.85, "Pb–S": 2.94}, "neighbours": {"Ca": "6 S (4 at 2.85 and 2 at 2.93 Å) [CaS₆ octahedron]", "Pb": "6 S (4 at 2.94 and 2 at 3.02 Å) [PbS₆ octahedron]", "S1": "2 Ca at 2.93 Å and 4 Pb at 2.94 Å", "S2": "2 Ca at 2.85 Å and 4 Pb (2 at 2.94 and 2 at 3.02 Å)"}, "lowest_mixture_of_other_formulas": [{"formula": "PbS", "space_group": "Fm-3m", "share_of_atoms": 0.667, "formation_energy_eV_per_atom": -0.671, "structure_is_from": "the Materials Project"}, {"formula": "CaS", "space_group": "Fm-3m", "share_of_atoms": 0.333, "formation_energy_eV_per_atom": -2.485, "structure_is_from": "the Materials Project"}], "energy_above_that_mixture_meV_per_atom": 15}, "structure": {"cell": {"a": 4.127, "b": 5.865, "c": 12.502}, "sites": [["Ca", "2a", 0, 0, 0], ["Pb", "4i", 0, 0, 0.3329], ["S", "2d", 0.5, 0, 0.5], ["S", "4j", 0.5, 0, 0.1567]], "relaxed_in": "r²SCAN+rVV10", "before_relaxation": {"source": "a calculated one from the Alexandria database", "space_group": "Immm", "cell": {"a": 4.169, "b": 5.913, "c": 12.603}, "sites": [["Ca", "2a", 0, 0, 0], ["Pb", "4i", 0, 0, 0.3332], ["S", "2d", 0.5, 0, 0.5], ["S", "4j", 0.5, 0, 0.1565]]}}, "notes_on_the_results": {"notes": ["Through its 6 S, Ca shares edges with 2 Ca and 10 Pb, and corners with 2 Ca (Ca–S–Ca 180°) and 4 Pb. Through its 6 S, Pb shares edges with 5 Ca and 7 Pb, and corners with 2 Ca and 4 Pb (Pb–S–Pb 175 to 180°).", "The relaxed crystal is itself among the listed phases, one from Alexandria.", "No moments survive from a start with parallel spins.", "The band gap is indirect, from a point near k = (0, 0.55, 0) to the zone-boundary point k = (0.5, 0.5, 0). The least direct gap lies at a point near k = (0, 0.55, 0.13). Here k is in the reciprocal axes of the conventional cell."], "on_the_method": {"known_error": "On compounds with a large volume per atom in our tests, it missed measured formation enthalpies by 0.06 eV per atom and volumes by 1.7% on average. Its competing phases and elements may have used any of our builds. Put on one zero, their energies agreed within 0.13 meV per atom in nine of ten, but about one magnetic run in fifty ended in another state."}}, "run_times": {"relaxation_and_ground_state": ["The learned potential PET-MAD, first guess at the structure, which DFT may not use (6 atoms): 13 s on 4 vCPUs (AMD EPYC).", "r²SCAN+rVV10 single point, 2 runs (6 atoms): 4 s (48 k-points) and 10 s (64 k-points, spin-polarised) on 4 vCPUs (Intel Xeon).", "r²SCAN+rVV10 relaxation (6 atoms, 64 k-points, 6 steps): 11 s on 4 vCPUs (Intel Xeon).", "r²SCAN+rVV10 relaxation (6 atoms, 243 k-points, 5 steps): 6 s on 16 vCPUs (Intel Xeon).", "r²SCAN+rVV10 single point with band energies, 4 runs (6 atoms, 64 k-points): from 7 s (bands at 22 k-points) to 11 s (bands at 80 k-points) on 4 vCPUs (Intel Xeon), summing to 35 s.", "r²SCAN+rVV10+SOC single point with band energies (6 atoms, 48 k-points, bands at 11 k-points): 9 s on 4 vCPUs (Intel Xeon).", "r²SCAN+rVV10+SOC single point with band energies (6 atoms, 48 k-points, with a search for the band edges over many further k-points): 10 s on 16 vCPUs (Intel Xeon).", "Together these used 9.7 vCPU-minutes."]}}